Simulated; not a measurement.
{"material": "amorphous Si₈₆Mg₁₄ oxide", "family": "silicate glasses and oxynitrides", "design": {"base": "Si", "second": "Mg", "second_percent": 14, "third": null, "third_percent": 0, "fourth": null, "fourth_percent": 0, "nitrogen": 0}, "nominal_atomic_percent": {"Mg": 4.9, "O": 65.03, "Si": 30.07}, "method": "One cell of this glass, which learned potentials quenched from the melt and DFT then relaxed. One cell's values scatter about the glass's. Springs kept the hot anions from pairing. So fast a quench leaves more disorder than a real glass has, and the composition may really crystallise or unmix. VASP then calculated the cells in r²SCAN+rVV10 at one k-point, without spin. A cell counts as relaxed if no force is over 0.15 eV/Å. A learned potential proposes how the ions follow a strain or a field, and directions in which it slides are pinned. That can leave one cell's modulus a fifth too high. The moduli are Voigt's averages, an upper bound. Neighbours are counted within 1.32 times the cation's usual distance to its three nearest anions, and their means are over the cations. The mean bond length averages each kind of bond's median. The formation energy is from the elements' crystals and molecules, whose runs had their own cutoff and k-meshes, with no correction. The electrons' responses are plain r²SCAN's. The spectrum is of independent electrons on a finer mesh, with the empty bands raised by HSE06's shift. Tauc's line is fitted where α is 30,000 to 200,000 per cm, and no gap is given where it ends well below the cells' lowest transitions. The index is at 633 nm, from ε∞ in a finite field, with that spectrum's dispersion.", "check_against_measurements": {"summary": "Against measurements on dense films and bulk glasses of oxides and oxynitrides, this method's mean error, and its root-mean-square error in a change, were: density 1% low and 5% (45 cases); Young's modulus 18% low and 21% (29 cases); index 1% high and 3% (34 cases); dielectric constant κ 3% low and 37% (76 cases); Tauc gap 13% low and 23% (31 cases, and 1 with no value). Over amorphous materials of all sorts, they were 1% high and 2% for 50 bond lengths, and 1% high and 13% for 53 coordination numbers. No formation energy or thermal conductivity was compared.", "properties": {"density": {"bar": "met", "least_change_taken_as_resolved": "12%"}, "Young's modulus": {"bar": "missed, with an error in a change of 21% (23% among films), against a bar of 11% and 64% for predicting no change", "least_change_taken_as_resolved": "26%"}, "refractive index": {"bar": "missed, with an error in a change of 4.1% among films, against a bar of 3.5% and 19% for predicting no change", "least_change_taken_as_resolved": "7%"}, "dielectric constant κ": {"bar": "missed, with an error in a change of 37% (45% among films), against a bar of 15% and 90% for predicting no change", "least_change_taken_as_resolved": "45%"}, "Tauc gap": {"bar": "missed, with an error in a change of 23%, against a bar of 9% and 39% for predicting no change", "least_change_taken_as_resolved": "26%"}, "mean bond length": {"bar": "missed, with an error in a change of 2.7% among films, against a bar of 2% and 22% for predicting no change", "least_change_taken_as_resolved": "4%"}, "mean coordination number": {"bar": "missed, with an error in a change of 13% (15% among films), against a bar of 10% and 69% for predicting no change", "least_change_taken_as_resolved": "17%"}}}, "atoms_in_the_cell": {"Mg": 5, "O": 65, "Si": 30}, "density_g_per_cm3": 2.333, "youngs_modulus_gpa": 61.124, "mean_coordination": 4.086, "mean_bond_length_angstrom": 1.691, "formation_energy_ev_per_atom": -2.938, "bulk_modulus_gpa": 38.617, "shear_modulus_gpa": 24.723, "failures": [], "structure_from_the_learned_potential": {"cubic_cell_side_angstrom": 11.298, "positions_angstrom": {"Mg": [[11.029, 0.583, 8.733], [2.739, 5.376, 10.086], [5.694, 1.231, 4.527], [2.316, 2.603, 1.745], [0.46, 4.334, 11.183]], "O": [[6.928, 10.644, 9.09], [0.502, 3.232, 1.572], [5.22, 10.835, 7.154], [0.699, 2.04, 9.609], [8.386, 9.859, 5.375], [3.616, 7.054, 2.144], [4.992, 8.759, 5.565], [7.301, 7.521, 5.933], [10.319, 6.904, 2.156], [2.36, 1.1, 0.115], [4.036, 0.047, 4.936], [7.874, 9.662, 2.726], [4.193, 5.685, 0.299], [3.315, 2.086, 8.905], [5.72, 3.033, 9.233], [9.592, 7.737, 4.556], [7.683, 10.567, 0.235], [0.607, 10.941, 7.378], [10.178, 1.127, 1.43], [0.951, 10.907, 1.864], [3.715, 4.724, 8.238], [7.545, 1.576, 10.323], [9.476, 11.217, 9.562], [7.376, 0.593, 4.109], [9.531, 8.13, 7.129], [2.457, 8.132, 10.183], [9.5, 3.145, 3.003], [2.856, 9.723, 6.714], [10.669, 2.01, 7.035], [4.79, 2.708, 3.908], [5.678, 5.045, 3.266], [2.079, 1.699, 5.893], [11.235, 7.868, 11.187], [8.542, 8.05, 0.562], [4.916, 3.321, 6.806], [3.135, 9.99, 0.608], [3.204, 4.395, 2.548], [2.481, 1.426, 3.2], [0.89, 5.166, 9.409], [7.482, 4.699, 1.217], [8.1, 6.017, 3.369], [1.177, 3.88, 7.057], [4.344, 10.009, 9.499], [5.197, 6.251, 6.724], [4.906, 8.22, 11.244], [0.298, 8.405, 8.693], [9.958, 11.043, 3.611], [3.739, 4.88, 5.127], [10.051, 4.339, 8.007], [2.507, 3.53, 10.941], [1.624, 5.731, 0.716], [0.215, 6.31, 7.122], [9.042, 3.52, 5.634], [1.484, 10.758, 4.795], [9.64, 3.391, 0.344], [5.862, 8.44, 8.01], [8.094, 2.581, 7.925], [0.158, 2.953, 4.754], [9.616, 5.822, 11.161], [10.025, 9.865, 1.289], [0.595, 8.634, 6.064], [6.285, 6.94, 1.672], [7.844, 4.226, 9.964], [0.962, 10.252, 10.537], [10.451, 5.283, 4.213]], "Si": [[10.084, 3.722, 4.393], [8.018, 0.012, 10.109], [4.392, 3.151, 8.364], [7.321, 2.821, 9.35], [10.653, 11.062, 2.145], [9.632, 6.501, 3.555], [1.301, 10.082, 6.282], [11.128, 7.867, 7.25], [8.437, 9.547, 1.208], [4.379, 4.195, 3.761], [5.832, 7.739, 6.54], [8.697, 8.332, 5.761], [4.36, 4.883, 6.625], [2.472, 0.733, 4.586], [4.244, 10.131, 6.055], [6.895, 5.63, 2.409], [8.579, 4.574, 0.04], [1.805, 10.904, 0.498], [8.366, 10.678, 3.956], [5.628, 9.987, 8.492], [3.701, 9.118, 10.668], [9.952, 7.239, 0.615], [4.837, 7.055, 1.029], [2.18, 2.174, 10.119], [0.28, 4.929, 7.951], [2.96, 5.67, 1.522], [9.418, 3.107, 7.164], [0.869, 8.652, 10.145], [0.753, 2.558, 6.213], [10.306, 2.695, 1.666]]}}, "structure_relaxed_by_dft": {"cubic_cell_side_angstrom": 11.256, "positions_angstrom": {"Mg": [[10.982, 0.606, 8.706], [2.74, 5.37, 10.06], [5.651, 1.193, 4.355], [2.283, 2.67, 1.707], [0.418, 4.403, 11.142]], "O": [[6.906, 10.619, 9.028], [0.452, 3.293, 1.544], [5.206, 10.813, 7.071], [0.649, 2.084, 9.586], [8.302, 9.796, 5.371], [3.601, 7.113, 2.122], [5.005, 8.721, 5.485], [7.284, 7.433, 5.93], [10.319, 6.919, 2.186], [2.294, 1.111, 0.139], [4.024, 0.041, 4.84], [7.851, 9.541, 2.715], [4.197, 5.701, 0.31], [3.264, 2.062, 8.88], [5.675, 3.001, 9.206], [9.592, 7.693, 4.599], [7.641, 10.479, 0.227], [0.679, 10.955, 7.377], [10.241, 1.074, 1.466], [0.989, 10.747, 1.906], [3.681, 4.704, 8.226], [7.495, 1.558, 10.308], [9.453, 11.173, 9.554], [7.353, 0.561, 4.029], [9.485, 8.123, 7.154], [2.484, 8.106, 10.159], [9.438, 3.097, 2.999], [2.863, 9.669, 6.629], [10.635, 2.002, 7.024], [4.758, 2.716, 3.85], [5.639, 5.08, 3.304], [2.124, 1.724, 5.853], [11.207, 7.798, 11.12], [8.527, 7.954, 0.533], [4.865, 3.295, 6.777], [3.189, 9.991, 0.603], [3.179, 4.435, 2.535], [2.448, 1.444, 3.134], [0.901, 5.173, 9.368], [7.42, 4.703, 1.24], [8.094, 6.006, 3.375], [1.18, 3.877, 7.018], [4.317, 10.01, 9.419], [5.139, 6.225, 6.688], [4.942, 8.222, 11.17], [0.347, 8.391, 8.65], [9.929, 10.913, 3.62], [3.666, 4.856, 5.115], [10.015, 4.333, 7.986], [2.501, 3.532, 10.921], [1.62, 5.759, 0.696], [0.212, 6.302, 7.073], [8.999, 3.507, 5.622], [1.456, 10.762, 4.765], [9.48, 3.246, 0.357], [5.822, 8.421, 7.952], [8.06, 2.569, 7.918], [0.151, 2.895, 4.734], [9.666, 5.689, 11.219], [9.989, 9.788, 1.27], [0.56, 8.65, 6.034], [6.27, 6.968, 1.707], [7.785, 4.225, 9.945], [0.98, 10.202, 10.526], [10.437, 5.235, 4.195]], "Si": [[10.043, 3.681, 4.376], [7.984, 0.0, 10.077], [4.347, 3.12, 8.337], [7.275, 2.807, 9.335], [10.65, 10.943, 2.168], [9.628, 6.478, 3.574], [1.307, 10.075, 6.252], [11.086, 7.859, 7.224], [8.404, 9.452, 1.189], [4.337, 4.208, 3.748], [5.803, 7.695, 6.493], [8.655, 8.283, 5.776], [4.303, 4.857, 6.607], [2.464, 0.759, 4.531], [4.245, 10.092, 5.967], [6.863, 5.646, 2.438], [8.522, 4.509, 0.081], [1.82, 10.853, 0.53], [8.326, 10.582, 3.934], [5.605, 9.975, 8.417], [3.725, 9.114, 10.609], [9.951, 7.173, 0.632], [4.842, 7.08, 1.023], [2.135, 2.182, 10.098], [0.285, 4.926, 7.914], [2.945, 5.72, 1.522], [9.379, 3.096, 7.15], [0.892, 8.613, 10.114], [0.767, 2.535, 6.194], [10.253, 2.651, 1.661]]}}, "run_times": ["melt and quench on the learned potential PET-MAD-S 1.6, 6 runs (100 atoms): 2,757 to 3,868 s each on 4 vCPUs (Intel Xeon).", "r²SCAN+rVV10 relaxation in VASP, 6 runs (100 atoms): 273 to 364 s each on 16 vCPUs (AMD EPYC, Intel Xeon).", "r²SCAN response to a field in VASP, 4 runs (100 atoms): 958 to 1,609 s each on 16 vCPUs (AMD EPYC, Intel Xeon).", "r²SCAN response to a field in VASP (again, by damped steps, as the Born charges had missed their sum rule), 3 runs (100 atoms): 1,329 to 2,135 s each on 16 vCPUs (AMD EPYC).", "r²SCAN+rVV10 force constants in VASP, 4 runs (100 atoms): 451 to 747 s each on 16 vCPUs (AMD EPYC, Intel Xeon).", "r²SCAN+rVV10 elastic constants in VASP, 6 runs (100 atoms): 650 to 953 s each on 16 vCPUs (AMD EPYC, Intel Xeon).", "HSE06 levels in VASP, 4 runs (100 atoms): 122 to 197 s each on 16 vCPUs (AMD EPYC, Intel Xeon).", "r²SCAN optical spectrum in VASP, 4 runs (100 atoms): 423 to 802 s each on 16 vCPUs (AMD EPYC, Intel Xeon)."]}